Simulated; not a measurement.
{"formula": "NiO", "space_group": "Fm-3m", "property": "relaxed structure and ground state", "method": {"name": "r²SCAN", "program": "VASP 6.6.1", "in_general": "The crystal is relaxed with density functional theory in VASP, a plane-wave PAW code, using r²SCAN, a meta-GGA functional, with spin. DFT starts from a learned potential's guess (PET-MAD or PET-OMat) where that lies near the starting structure, and from the starting structure too where the guess goes far. A few collinear magnetic orders are tried wherever a moment survives, and the relaxation keeps the starting symmetry unless such an order lowers it. All this is at 0 K, for perfectly ordered crystals, without zero-point energy, spin–orbit coupling, a Hubbard U or long-range dispersion forces. VASP gives the energies, forces and stresses, and our own optimiser moves the atoms and the cell, with the stress corrected for the finite cutoff."}, "values": {"volume_Å3_per_atom": 9.03, "density_g_per_cm3": 6.87, "formation_energy_eV_per_atom": -1.18, "cohesive_energy_eV_per_atom": 4.9, "band_gap_eV": 2.4, "least_direct_gap_eV": 2.62, "magnetic_order": "antiferromagnetic", "net_spin_moment_μB_per_formula_unit": 0.0, "largest_atomic_spin_moment_μB": 1.58}, "structure": {"cell": {"a": 4.165}, "sites": [["Ni", "4a", 0, 0, 0], ["O", "4b", 0.5, 0.5, 0.5]], "relaxed_in": "r²SCAN", "starting_structure": "a measured one from the Crystallography Open Database", "before_relaxation": {"space_group": "Fm-3m", "cell": {"a": 4.177}, "sites": [["Ni", "4a", 0, 0, 0], ["O", "4b", 0.5, 0.5, 0.5]]}}, "measured": ["Measured at an unlisted temperature: a = 4.177 Å (Malingowski et al., Inorganic Chemistry, 2012; COD 4329325). The relaxed volume is 0.9% smaller."], "notes_on_the_results": {"notes": ["Relaxed NiO: space group Fm-3m, 2 atoms in the primitive cell, 9.03 Å³ per atom, 6.87 g/cm³", "Neighbours: Ni has 6 O at 2.08 Å [NiO₆ octahedron]. O has 6 Ni at 2.08 Å. The shortest Ni–Ni distance is 2.94 Å.", "Formation energy: −1.180 eV per atom, from ferromagnetic fcc Ni (space group Fm-3m) and O₂ molecules.", "Cohesive energy: 4.90 eV per atom, from free atoms. The elements' own are Ni 4.63, O 2.81. These all leave out spin–orbit coupling, which usually lowers a free atom's energy more than a bound one's, and so would probably lower the crystal's cohesive energy by up to about 0.04 eV per atom.", "Magnetism: antiferromagnetic, with no net moment. Spins are opposed in half of the Ni–Ni pairs at 2.94 Å and in all at 4.16 Å. The spins form alternating (111) layers, 2.4 Å apart. The pairs that O bridges at over 140° are Ni–O–Ni at 4.16 Å (180°), all opposed. The moments within atomic spheres, whose radii are about 0.4 of each atom's shortest bond and so grow with it, are Ni ±1.58 μB.", "This is the lowest state found from seven collinear starts. On the structure relaxed from parallel spins, rougher runs with fewer k-points give the states these energies in meV per Ni, by the share of Ni–Ni pairs that are opposed: this order (half at 2.96 Å and all at 4.19 Å), −163; 1/4 at 2.96 Å and half at 4.19 Å, −92; 1/3 at 2.96 Å and 1/3 at 4.19 Å, −55; 2/3 at 2.96 Å and 1/3 at 4.19 Å, −43; parallel, 0. With each relaxed and with the full k-points, this state lies 165 meV per Ni below parallel spins. The list leaves out further states, from +24 up.", "This order strains the crystal by up to 0.3%, which is averaged out in the structure above.", "Band gap (r²SCAN): 2.40 eV, indirect. The least direct gap is 2.62 eV. That is in the zone of the magnetic cell, which is twice as large as the crystal's primitive cell and folds its bands."]}, "run_times": {"this_calculation": ["VASP, r²SCAN single point, 12 runs: from 16 s (2 atoms, 432 k-points, light settings) to 2.1 min (8 atoms, 128 k-points, spin-polarised, light settings) on 4 vCPUs, summing to 12 min.", "The learned potential PET-OMat, finite-difference Hessian to precondition DFT's relaxation, 2 runs: 7 s (2 atoms) and 9 s (4 atoms) on 4 vCPUs.", "VASP, r²SCAN relaxation, 2 runs (spin-polarised): 61 s (2 atoms, 8×8×8 k-mesh, 2 steps) and 1.7 min (4 atoms, 108 k-points, 3 steps) on 4 vCPUs.", "VASP, r²SCAN single point with band energies (4 atoms, 500 k-points, bands at 190 k-points, spin-polarised): 3.0 min on 4 vCPUs (AMD EPYC).", "Together these used 72 vCPU-minutes."]}}